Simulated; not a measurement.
{"formula": "Na2Cu2CrSe4", "space_group": "C2/m", "property": "relaxed structure and formation energy", "method": {"name": "r²SCAN", "program": "dft", "known_error": "On magnetic metals in our tests, it missed measured formation enthalpies by 0.08 eV per atom and volumes by 2% on average. Its competing phases and elements may have used any of our builds. Put on one zero, their energies agreed within 0.13 meV per atom in nine of ten, but about one magnetic run in fifty ended in another state."}, "notes": ["A learned potential took the relaxation's first steps, and DFT finished it. No distortion of lower symmetry was looked for, except any that an order of spins or orbitals brings, so the crystal may be unstable against one.", "The hull is built from a list of measured and predicted phases of these elements, in the same method. Most of those were relaxed by a learned potential and then loosely by DFT, which in a few left the potential's cell as it was.", "In our tests the cohesive energies of 22 transition metals missed by 0.4 eV per atom on average, and a compound carries its elements' errors in proportion.", "The states at the Fermi level are averaged over about 0.1 eV.", "A label such as Se1 counts that element's sites, in the structure's order.", "The formation energy is relative to bcc Na, fcc Cu, antiferromagnetic bcc Cr and trigonal Se.", "Our list of phases has no other structure of this formula, so none was compared.", "r²SCAN can give a metal moments that are too large, or that the real one lacks, and can choose the wrong order."], "caution": "Some of these results are doubtful; see the notes after them.", "values": {"formation_energy_eV_per_atom": -0.768, "energy_above_hull_meV_per_atom": 37, "cohesive_energy_eV_per_atom": 3.38, "band_gap_eV": 0.0, "states_at_fermi_level_per_eV_per_atom": 0.31, "unenhanced_sommerfeld_coefficient_mJ_per_K2_per_mol_of_atoms": 0.74, "density_g_per_cm3": 5.02, "volume_Å3_per_atom": 19.89, "magnetic_order": "ferromagnetic", "kind_of_order_is_decided_in_this_method": false, "net_moment_μB_per_formula_unit": 2.83, "dimensions_of_bonding": 3, "is_polar": false, "nearest_neighbours_Å": {"Cu–Se": 2.41, "Cr–Se": 2.58, "Na–Se": 3.04}, "neighbours": {"Na": "7 Se at 3.04 to 3.24 Å", "Cu": "4 Se (3 at 2.41 and 1 at 2.48 Å) and 2 Cu at 2.55 Å [CuSe₄ tetrahedron, angles 102 to 117°]", "Cr": "6 Se (4 at 2.58 and 2 at 2.64 Å) [CrSe₆ octahedron, angles 87 to 93°]", "Se1": "3 Cu (2 at 2.41 and 1 at 2.48 Å), 1 Cr at 2.64 Å and 3 Na (2 at 3.04 and 1 at 3.10 Å)", "Se2": "1 Cu at 2.41 Å, 2 Cr at 2.58 Å and 4 Na (2 at 3.09 and 2 at 3.24 Å)"}, "shortest_distances_of_other_pairs_Å": {"Cu–Cr": 3.28, "Na–Cu": 3.35, "Na–Na": 3.48, "Cr–Cr": 3.75, "Na–Cr": 3.78}, "lowest_mixture_of_other_formulas": [{"formula": "NaCu2Se2", "space_group": "P-3m1", "share_of_atoms": 0.556, "formation_energy_eV_per_atom": -0.565, "structure_is_from": "Alexandria"}, {"formula": "NaCrSe2", "space_group": "R-3m", "share_of_atoms": 0.444, "formation_energy_eV_per_atom": -1.105, "structure_is_from": "the Materials Project"}], "energy_above_that_mixture_meV_per_atom": 37}, "structure": {"cell": {"a": 14.203, "b": 3.751, "c": 7.254, "beta": 112.12}, "sites": [["Na", "4i", 0.1308, 0, 0.5602], ["Cu", "4i", 0.3135, 0, 0.0156], ["Cr", "2a", 0, 0, 0], ["Se", "4i", 0.198, 0, 0.2], ["Se", "4i", 0.4894, 0, 0.2361]], "relaxed_in": "r²SCAN", "before_relaxation": {"source": "a calculated one from the Alexandria database", "space_group": "C2/m", "cell": {"a": 14.237, "b": 3.779, "c": 7.26, "beta": 111.43}, "sites": [["Na", "4i", 0.1329, 0, 0.5667], ["Cu", "4i", 0.316, 0, 0.0197], ["Cr", "2a", 0, 0, 0], ["Se", "4i", 0.1954, 0, 0.1996], ["Se", "4i", 0.4909, 0, 0.237]]}}, "notes_on_the_results": {"notes": ["Another state ties with parallel spins, which are shown by convention.", "Through its 7 Se, Na shares faces with 3 Na and 1 Cr, edges with 4 Na, 3 Cu and 1 Cr, and corners with 7 Cu and 6 Cr. Through its 4 Se, Cu shares edges with 3 Na, 2 Cu and 2 Cr, and corners with 7 Na, 2 Cu (Cu–Se–Cu 102°) and 1 Cr. Through its 6 Se, Cr shares faces with 2 Na, edges with 2 Na, 4 Cu and 2 Cr, and corners with 12 Na and 2 Cu.", "The magnetic order is undecided, since the lowest states are too close to rank with confidence."]}, "run_times": {"relaxation_and_ground_state": ["The learned potential PET-OMat, first guess at the structure, which DFT may not use (9 atoms): 7 s on 4 vCPUs (Intel Xeon).", "r²SCAN single point, 2 runs (9 atoms): 17 s (60 k-points, spin-polarised) and 24 s (288 k-points, light settings) on 4 vCPUs (Intel Xeon).", "r²SCAN single point, 12 runs (spin-polarised): from 10 s (9 atoms, 288 k-points, light settings) to 2.7 min (36 atoms, 192 k-points) on 16 vCPUs (Intel Xeon), summing to 8.2 min.", "r²SCAN relaxation (9 atoms, 240 k-points, spin-polarised, 6 steps): 27 s on 16 vCPUs (Intel Xeon).", "r²SCAN single point with band energies (9 atoms, 768 k-points, bands at 386 k-points, spin-polarised): 53 s on 16 vCPUs (Intel Xeon).", "Together these used 2.6 vCPU-hours."]}}